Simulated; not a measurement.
{"formula": "AgCu2PSe4", "space_group": "I-42m", "property": "large polarons", "method": {"name": "r²SCAN, by Fröhlich's model and Feynman's solution of it, from the band masses, the Born charges and the vibrations at Γ", "program": "dft", "known_error": "In our tests on six simple semiconductors and halides, the electrons' coupling lay within 20% of the value that follows from measurements in five (listed by Devreese, arXiv:cond-mat/0004497) and was half of it in CuCl (whose measured phonon we took from memory), and holes, edges of d or f bands and compounds of Pb, Bi or Po weren't tested."}, "notes": ["Spin–orbit coupling is left out. Where an edge is made of the levels of Se, other than s levels, it can change that carrier's mass severalfold, and the other values change with the mass.", "Masses are in electron masses, at the polar phonons' energy from each band edge, and α is the Fröhlich coupling. The model leaves out short-range forces, which can trap a carrier whatever its α.", "Here k is in the reciprocal vectors of the cell that is given.", "The remaining notes are on the crystal's structure and ground state.", "r²SCAN puts Cu's and Ag's filled d levels too high, so such a compound's gap is typically 0.6 to 1.1 eV too narrow, and can close."], "caution": "Some of these results are doubtful; see the notes after them.", "structure": {"cell": {"a": 5.788, "c": 10.389}, "sites": [["Ag", "2a", 0, 0, 0], ["Cu", "4d", 0, 0.5, 0.25], ["P", "2b", 0, 0, 0.5], ["Se", "8i", 0.2214, 0.2214, 0.3693]], "relaxed_in": "r²SCAN", "starting_structure": "a calculated one from the Alexandria database"}, "values": {"electron_frohlich_coupling": 0.095, "electron_polaron_binding_meV": 2.1, "electron_polaron_mass_m_e": 0.1, "hole_frohlich_coupling": 0.181, "hole_polaron_binding_meV": 4.0, "hole_polaron_mass_m_e": 0.34, "mean_longitudinal_polar_phonon_meV": 23}, "ground_state": {"method": "r²SCAN", "program": "dft", "energy_above_hull_meV_per_atom": 0, "magnetic_order": "none"}, "notes_on_the_results": {"notes": ["ε∞ is 11.53 and ε₀ is 13.3, and 1/ε∞ − 1/ε₀, as a mean over directions, is 0.0118. The longitudinal polar modes that screen most lie between 12 and 46 meV. One mean stands for them only roughly.", "Electrons, at Γ: the conductivity mass is 0.099, and α uses ⟨√m⟩² = 0.095. Summed over the polar modes, α is 0.09, and with a mean phonon of 23 meV the length √(ħ/2mω) is 42.0 Å. The polaron is bound by 2.1 meV, and its mass is 0.10.", "Holes, at Γ: the conductivity mass is 0.33, and α uses ⟨√m⟩² = 0.33. Summed over the polar modes, α is 0.18, and with a mean phonon of 22 meV the length √(ħ/2mω) is 22.9 Å. The polaron is bound by 4.0 meV, and its mass is 0.34. With the band's anisotropy, the coupling adds to the polaron's mass, to first order, as α = 0.23 would in a round band. By direction and band, the masses run from about 0.084 to 0.65 or more, so one mass stands for them only roughly. Another valley at the zone-boundary point k = (0.5, 0.5, 0), 0.11 eV further from the gap, is left out.", "Each band within 0.12 eV of an edge is calculated out to 0.4 Å⁻¹ from it, and interpolated smoothly between the calculated directions. The conductivity mass is from the carriers' mean squared speed in those bands, by Boltzmann's weights. Their kT is set to two fifths of the phonons' energy, so that a parabolic band's current would be carried at that energy.", "For the coupling and the range of masses, a band is taken as a parabola in each direction, which understates α and the polaron's mass where it flattens further out. Where it doesn't reach the phonons' energy, the parabola is fitted where it comes nearest to that, and is rough. In the coupling, a split-off band counts by its Boltzmann factor at 300 K, or is left out if it's over 0.04 eV away and flat in some direction. A polaron's mass is the conductivity mass times the factor that Feynman's whole solution gives for the ellipsoid that best fits its band.", "With so narrow a calculated gap, ε∞ and a light band's mass can be far off, and the polarons' values with them."]}, "run_times": {"this_property": ["r²SCAN DFPT Γ-point phonons, permittivity and Born charges with their ground state (8 atoms, 245 k-points, 245-point k-mesh for the density and further k-points of its own for the field's response): 80 s on 16 vCPUs (AMD EPYC).", "r²SCAN single point with band energies, 4 runs (8 atoms, 147 k-points): from 10 s (bands at 22 k-points) to 13 s (bands at 49 k-points) on 4 vCPUs (AMD EPYC), summing to 46 s.", "Together these used 24 vCPU-minutes."]}}